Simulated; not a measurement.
{"formula": "AgAlTe2", "space_group": "I-42d", "property": "an insulator's optical gap, which is its quasiparticle gap less the exciton's binding", "method": {"name": "G₀W₀ with the Wannier–Mott model, starting from the crystal as relaxed in r²SCAN+rVV10", "program": "dft", "as_run": ["Optical gap by G₀W₀, with the Wannier–Mott model in place of the Bethe–Salpeter equation, in the DFT code, from r²SCAN's states on its structure from r²SCAN+rVV10. Spin–orbit coupling, phonons and the ions' screening are left out."], "by_quantity": ["optical gap: G₀W₀ and the Wannier–Mott model, for the lowest exciton, which may be dark or indirect; with the binding by the Wannier–Mott model"], "in_general": "The lowest singlet exciton's binding energy is taken off G₀W₀'s gap from r²SCAN, which copper can make 1 eV too low. Spin–orbit coupling, phonons and the ions' screening are left out. The result missed 45 measured optical gaps above 3 eV by 0.4 eV on average, against HSE06's 0.8. It was 0.3 eV too high in d⁰ and f⁰ oxides under 5 eV, probably partly because our basis is incomplete, and averaged 0.3 too low above 5 eV. The DFT code calculates the quasiparticle levels and solves the equation. Our own scripts extrapolate both in k-points and basis, subtract the binding from the gap, and use the Wannier–Mott formula for an exciton that is too wide.", "caveats": ["No parameter was fitted to measurement, but r²SCAN is G₀W₀'s usual start here because it came nearest to measured gaps in tests, which may have included this crystal."]}, "notes": ["Optical gap by G₀W₀, with the Wannier–Mott model in place of the Bethe–Salpeter equation, in the DFT code, from r²SCAN's states on its structure from r²SCAN+rVV10. Spin–orbit coupling, phonons and the ions' screening are left out."], "values": {"optical_gap_by_G₀W₀_and_the_Wannier–Mott_model_in_eV": "2.29 (with the binding by the Wannier–Mott model)", "energy_of_the_lowest_direct_exciton_by_G₀W₀_and_the_Wannier–Mott_model_in_eV": 2.29, "excess_of_the_least_direct_gap_over_the_band_gap_by_G₀W₀_before_the_exciton_in_eV": 0, "binding_energy_of_the_exciton_that_the_optical_gap_counts_in_eV": "0.02 (by the Wannier–Mott model)", "band_gap_by_G₀W₀_before_the_exciton_in_eV": 2.31, "is_found_to_have_a_dark_or_weak_lowest_exciton_with_no_bright_line_within_0.4_eV_(counted_as_no_if_its_brightness_isn't_calculated)": false}, "structure": {"cell": {"a": 6.344, "c": 12.019}, "sites": [["Ag", "4a", 0, 0, 0], ["Al", "4b", 0, 0, 0.5], ["Te", "8d", 0.2706, 0.25, 0.125]], "relaxed_in": "r²SCAN+rVV10", "starting_structure": "a measured one from the Crystallography Open Database"}, "notes_on_the_results": {"notes": ["Band gap by G₀W₀: 2.31 eV, direct, at Γ.", "The bands' curvature at r²SCAN's least direct gap suggests an exciton with a radius of 41 Å, too wide for the equation's k-meshes, so the equation wasn't tried. The Wannier–Mott model stands in, with r²SCAN's masses and an electronic permittivity of 7.62 by perturbation theory. It gives a binding energy of 0.02 eV. The exciton's brightness isn't calculated.", "Optical gap: 2.29 eV, with a numerical error of about 0.06 eV."], "on_the_method": {"caveats": ["The bands' curvature at r²SCAN's least direct gap suggests an exciton with a radius of 41 Å, too wide for the equation's k-meshes, so the equation wasn't tried. The Wannier–Mott model stands in, with r²SCAN's masses and an electronic permittivity of 7.62 by perturbation theory. It gives a binding energy of 0.02 eV."], "uncertainty_of_the_calculation": {"optical gap": "0.06 eV"}}}, "run_times": {"this_calculation": ["G₀W₀@r²SCAN quasiparticle energies with their ground state, 5 runs (8 atoms): from 10 s (4 k-points, 603 bands, 100 eV screening cutoff) to 60 s (32 k-points, 603 bands, 100 eV screening cutoff) on 4 vCPUs (AMD EPYC), summing to 2.5 min.", "G₀W₀@r²SCAN quasiparticle energies with their ground state (8 atoms, 4 k-points, 2,365 bands, 260 eV screening cutoff): 65 s on 16 vCPUs (Intel Xeon).", "r²SCAN+rVV10 single point with band energies (8 atoms, 36 k-points, bands at 5 k-points): 6 s on 4 vCPUs (AMD EPYC).", "r²SCAN single point, 2 runs (8 atoms): 4 s (36 k-points) and 7 s (147 k-points) on 4 vCPUs (AMD EPYC).", "r²SCAN single point with band energies, 4 runs (8 atoms): from 4 s (36 k-points, bands at 1 k-point) to 16 s (147 k-points, bands at 53 k-points) on 4 vCPUs (AMD EPYC), summing to 41 s.", "r²SCAN DFPT permittivity and Born charges with their ground state (8 atoms, 5×5×5 k-mesh, 6×6×6 k-mesh for the field's response in a reduced basis, 10×10×10 k-mesh for the sum of the electric susceptibility): 2.3 min on 16 vCPUs (AMD EPYC).", "r²SCAN+SOC single point with band energies (8 atoms, 36 k-points, with a search for the band edges over many further k-points): 34 s on 16 vCPUs (Intel Xeon).", "Together these used 78 vCPU-minutes."]}}